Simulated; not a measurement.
{"formula": "CsPu2Cl5", "space_group": "Immm", "property": "relaxed structure and formation energy", "method": {"name": "r²SCAN+rVV10", "program": "dft", "known_error": "On compounds of Pa to Cm in our tests, with or without rVV10, it missed over 50 measured formation enthalpies by 0.07 to 0.08 eV per atom and 147 volumes by 2.2% on average."}, "notes": ["A learned potential took the relaxation's first steps, and DFT finished it. No distortion of lower symmetry was looked for, except any that an order of spins or orbitals brings, so the crystal may be unstable against one.", "The values with spin–orbit coupling rest on a further run, with no atom moved and the spins started along c. All the others leave it out. With Pa to Cm we haven't tested the coupling's effect on the formation energy against measurement, and it can differ much between functionals and between programs.", "The hull is built from a list of measured and predicted phases of these elements, in the same method. Most of those were relaxed by a learned potential and then loosely by DFT, which in a few left the potential's cell as it was.", "In our tests the cohesive energies of Th to Cm missed by up to 1 eV per atom.", "The density takes Pu's mass number as 244.", "A label such as Cl1 counts that element's sites, in the structure's order.", "The formation energy is relative to bcc Cs, distorted δ-Pu (not its usual form, antiferromagnetic in r²SCAN+rVV10, unlike the real metal) and Cl₂ molecules.", "Our list of phases has no other structure of this formula, so none was compared.", "A partly filled 5f shell has several states in r²SCAN, and a calculation can end in one that is up to 0.1 eV per atom above the lowest, with another gap and another ranking of the magnetic orders. In our tests, r²SCAN put plutonium's dihalides, Pu₂Cl₅ and Pu₂Br₅ 50 to 150 meV per atom below mixtures of the metal and the trihalide. That is doubtful, since a study of the phase diagram of Pu and PuCl₃ found no lower chloride (Los Alamos report LADC-5728).", "The moments on plutonium are the spins alone, without the orbital moment, which opposes the spin and is usually as large or larger. The real moments on plutonium, and their order, may be quite different, or they may vanish. With five 5f electrons plutonium's real moment is about 1 μB at most, and with six it is zero, so a larger spin here doesn't mean a larger real moment.", "Plutonium has no stable isotope, so this crystal is radioactive.", "With spin–orbit coupling a gap in r²SCAN+rVV10 is usually too narrow, so it needn't be nearer the real one than the gap without.", "r²SCAN+rVV10 can choose the wrong magnetic order, or give one to a crystal that really has none."], "structure": {"cell": {"a": 4.266, "b": 7.241, "c": 14.972}, "sites": [["Cs", "2a", 0, 0, 0], ["Pu", "4j", 0.5, 0, 0.3106], ["Cl", "2d", 0.5, 0, 0.5], ["Cl", "8l", 0, 0.2617, 0.3461]], "relaxed_in": "r²SCAN+rVV10", "before_relaxation": {"source": "a calculated one from the Alexandria database", "space_group": "Immm", "cell": {"a": 4.347, "b": 7.245, "c": 15.123}, "sites": [["Cs", "2a", 0, 0, 0], ["Pu", "4j", 0.5, 0, 0.3121], ["Cl", "2d", 0.5, 0, 0.5], ["Cl", "8l", 0, 0.259, 0.3434]]}}, "values": {"formation_energy_eV_per_atom": -2.339, "energy_above_hull_meV_per_atom": 0, "cohesive_energy_eV_per_atom": 4.18, "band_gap_eV": 0.1, "gap_is_direct": false, "least_direct_gap_eV": 0.2, "density_g_per_cm3": 5.73, "volume_Å3_per_atom": 28.91, "magnetic_order": "ferromagnetic", "kind_of_order_is_decided_in_this_method": true, "net_moment_μB_per_formula_unit": 12.0, "formation_energy_with_spin_orbit_eV_per_atom": -2.256, "band_gap_with_spin_orbit_eV": 0.0, "dimensions_of_bonding": 3, "is_polar": false, "nearest_neighbours_Å": {"Pu–Cl": 2.84, "Cs–Cl": 3.58}, "neighbours": {"Cs": "10 Cl (8 at 3.58 and 2 at 3.62 Å)", "Pu": "7 Cl (1 at 2.84, 4 at 2.90 and 2 at 2.91 Å)", "Cl1": "2 Pu at 2.84 Å (180° apart) and 2 Cs at 3.62 Å", "Cl2": "3 Pu (2 at 2.90 and 1 at 2.91 Å) and 2 Cs at 3.58 Å"}, "lowest_mixture_of_other_formulas": [{"formula": "Pu2Cl5", "space_group": "C2/c", "share_of_atoms": 0.7, "formation_energy_eV_per_atom": -2.505, "structure_is_from": "OQMD"}, {"formula": "CsCl", "space_group": "Pm-3m", "share_of_atoms": 0.25, "formation_energy_eV_per_atom": -2.341, "structure_is_from": "the Materials Project"}, {"formula": "Pu", "share_of_atoms": 0.05}], "energy_above_that_mixture_meV_per_atom": -1}, "notes_on_the_results": {"notes": ["Through its 7 Cl, Pu shares edges with 6 Pu, and a corner with 1 Pu. That count leaves out Cs.", "The band gap is indirect, from Γ to the zone-boundary point k = (0, 0, 1). Both edges of the gap belong to the majority spin. The least direct gap within one spin lies at Γ. r²SCAN puts the filled 5f levels of plutonium too high and the empty ones too low, so the real gap may be much wider than r²SCAN's, as it was by 1.5 to 2 eV in our tests of three dioxides. Here k is in the reciprocal axes of the conventional cell.", "With spin–orbit coupling it has no gap, as the valence and conduction bands, of both spins together, overlap by at least 0.02 eV."]}, "run_times": {"relaxation_and_ground_state": ["The learned potential PET-OMat, first guess at the structure, which DFT may not use (8 atoms): 8 s on 4 vCPUs (AMD EPYC).", "r²SCAN+rVV10 single point, 9 runs (spin-polarised): from 34 s (8 atoms, 48 k-points, light settings) to 68 s (16 atoms, 24 k-points, light settings) on 4 vCPUs (Intel Xeon), summing to 7.5 min.", "r²SCAN+rVV10 single point, 10 runs (spin-polarised): from 13 s (16 atoms, 36 k-points, light settings) to 88 s (16 atoms, 100 k-points) on 16 vCPUs (Intel Xeon), summing to 5.7 min.", "r²SCAN+rVV10 relaxation (8 atoms, 200 k-points, spin-polarised, 6 steps): 2.5 min on 16 vCPUs (Intel Xeon).", "r²SCAN+rVV10 single point with band energies, 3 runs (8 atoms, 200 k-points, spin-polarised): from 33 s (bands at 23 k-points) to 36 s (bands at 12 k-points) on 16 vCPUs (Intel Xeon), summing to 1.7 min.", "r²SCAN+rVV10 single point with band energies (8 atoms, 48 k-points, bands at 13 k-points, spin-polarised): 88 s on 4 vCPUs (Intel Xeon).", "r²SCAN+rVV10+SOC single point with band energies (8 atoms, 48 k-points, bands at 13 k-points): 92 s on 16 vCPUs (Intel Xeon).", "Together these used 3.7 vCPU-hours."]}}